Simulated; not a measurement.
{"formula": "HfNbAg2Ge4", "space_group": "P4mm", "property": "orbital make-up of the electronic states", "method": {"name": "r²SCAN, with Löwdin's projections of the states", "program": "our DFT code", "known_error": "In our tests on 61 crystals, our DFT code and VASP agreed within 0.05 eV on a centre and 1 point on a share nine times in ten, but another choice of orbitals often changes a share by 10 to 60% of itself, and typically moves a centre by 0.1 eV, or by 0.3 for an early metal's d and 0.7 for a metal's p."}, "notes": ["Our DFT code projects the states on free atoms' orbitals, made orthogonal by Löwdin's method, and our own script averages over energy, so counts and shares are approximate.", "A shell's centre is the mean energy of the middle 80% of its filled states, over all its element's atoms, and its marks are the means around their 10% and 90% points. Its count includes its share of the bonds, so a formally empty shell has one too.", "Energies are from the Fermi level, and states are counted down to −12 eV, or −17 for Hf 5d, Nb 4d, Ge 4s and Ge 4p. A shell may have gaps between its marks, so its centre is a mean and needn't be a level. Weight in a distant band can pull a mark far out, and the centre too.", "Densities of states are of both spins, and are converged to about 5%, except beside narrow peaks and in dips. Those at the Fermi level are averaged over about 0.1 eV, so beside a steep edge they take in its tail.", "The rest of the states lies in shells that aren't named, such as most elements' outer s, or in no orbital, as between the atoms. Most metals' empty p shells aren't projected on, so their neighbours' counts and shares take in part of that weight.", "These states are calculated without spin–orbit coupling, which would split Hf 5d."], "structure": {"cell": {"a": 3.784, "c": 9.652}, "sites": [["Hf", "1a", 0, 0, 0], ["Nb", "1b", 0.5, 0.5, 0.434], ["Ag", "2c", 0.5, 0, 0.7172], ["Ge", "1a", 0, 0, 0.5119], ["Ge", "1b", 0.5, 0.5, 0.9255], ["Ge", "2c", 0.5, 0, 0.2239]], "relaxed_in": "r²SCAN", "starting_structure": "a calculated one from the Open Quantum Materials Database"}, "values": {"filled_shells": {"Hf 5d": {"electrons_per_atom": 3.3, "centre_eV": -2.67, "lower_mark_eV": -7.9, "upper_mark_eV": -0.7}, "Nb 4d": {"electrons_per_atom": 4.4, "centre_eV": -2.57, "lower_mark_eV": -7.0, "upper_mark_eV": -0.8}, "Ag 4d": {"electrons_per_atom": 9.8, "centre_eV": -5.36, "lower_mark_eV": -6.7, "upper_mark_eV": -3.7}, "Ge 4s": {"electrons_per_atom": 1.4, "centre_eV": -8.95, "lower_mark_eV": -11.5, "upper_mark_eV": -4.0}, "Ge 4p": {"electrons_per_atom": 2.8, "centre_eV": -3.53, "lower_mark_eV": -8.0, "upper_mark_eV": -1.1}}, "states_at_the_fermi_level_per_eV_per_atom": 0.24, "mean_states_per_eV_per_atom_in_ranges_from_the_fermi_level": {"−1.5 to 0 eV": 0.4, "−0.3 to 0 eV": 0.2, "0 to 0.3 eV": 0.3, "0 to 1.5 eV": 0.36}, "shares_at_the_fermi_level_percent": {"Ge 4p": 40, "Nb 4d": 24, "Hf 5d": 19, "Ge 4s": 6, "Ag 4d": 4, "the rest": 8}, "states_at_the_fermi_level_per_eV_per_atom_of_its_element": {"Hf 5d": 0.36, "Nb 4d": 0.46, "Ag 4d": 0.036, "Ge 4s": 0.026, "Ge 4p": 0.19}}, "ground_state": {"method": "r²SCAN", "program": "our DFT code", "energy_above_hull_meV_per_atom": 108, "magnetic_order": "none"}, "notes_on_the_results": {"notes": ["Within 1.5 eV of the Fermi level the density of states, per eV and atom and averaged over about 0.1 eV, is highest (0.64) at −0.85 eV. Within 1.5 eV of the Fermi level it is lowest (0.19) at −0.20 eV."]}, "run_times": {"this_property": ["Our DFT code, r²SCAN single point with density of states (8 atoms, 324 k-points, 2,023-point k-mesh for the density of states): 1.9 min on 4 vCPUs (Intel Xeon)."]}}